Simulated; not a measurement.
{"formula": "Ru2VGe", "space_group": "Fm-3m", "property": "relaxed structure and ground state", "method": {"name": "AM05", "program": "VASP 6.6.1", "in_general": "The crystal is relaxed with density functional theory in VASP, a plane-wave PAW code, using AM05, a GGA functional, with spin. DFT starts from a learned potential's guess (PET-MAD or PET-OMat) where that lies near the starting structure, and from the starting structure too where the guess goes far. A few collinear magnetic orders are tried wherever a moment survives, and the relaxation keeps the starting symmetry unless such an order lowers it. All this is at 0 K, for perfectly ordered crystals, without zero-point energy, spin–orbit coupling, a Hubbard U or long-range dispersion forces. VASP gives the energies, forces and stresses, and our own optimiser moves the atoms and the cell, with the stress corrected for the finite cutoff."}, "structure": {"cell": {"a": 5.942}, "sites": [["Ru", "8c", 0.25, 0.25, 0.25], ["V", "4a", 0, 0, 0], ["Ge", "4b", 0.5, 0.5, 0.5]], "relaxed_in": "AM05", "starting_structure": "a calculated one from the Materials Project", "before_relaxation": {"space_group": "Fm-3m", "cell": {"a": 5.99}, "sites": [["Ru", "8c", 0.25, 0.25, 0.25], ["V", "4a", 0, 0, 0], ["Ge", "4b", 0.5, 0.5, 0.5]]}}, "values": {"volume_Å3_per_atom": 13.11, "density_g_per_cm3": 10.31, "formation_energy_eV_per_atom": -0.373, "band_gap_eV": 0.0, "magnetic_order": "antiferromagnetic", "net_spin_moment_μB_per_formula_unit": 0.0, "largest_atomic_spin_moment_μB": 0.81}, "notes_on_the_results": {"notes": ["Relaxed Ru₂VGe: space group Fm-3m, 4 atoms in the primitive cell, 13.11 Å³ per atom, 10.31 g/cm³", "Neighbours: Ru has 4 V at 2.57 Å, 4 Ge at 2.57 Å and 6 Ru at 2.97 Å. V has 8 Ru at 2.57 Å and 6 Ge at 2.97 Å. Ge has 8 Ru at 2.57 Å and 6 V at 2.97 Å.", "Formation energy: −0.373 eV per atom, from hcp Ru (space group P6_3/mmc), bcc V (space group Im-3m) and Ge (space group Fd-3m).", "Magnetism: antiferromagnetic, with no net moment. Spins are opposed in 2/3 of the V–V pairs at 4.20 Å and in none at 5.94 Å. The spins form alternating (100) layers, 3.0 Å apart. The moments within atomic spheres, whose radii are about 0.4 of each atom's shortest bond and so grow with it, are V ±0.80 μB.", "This is the lowest state found from five collinear starts. On the structure relaxed from parallel spins, rougher runs with fewer k-points give the states these energies in meV per V, by the share of V–V pairs that are opposed: this order (2/3 at 4.20 Å and none at 5.94 Å), −9.5; parallel, 0; 2/3 at 4.20 Å and 1/3 at 5.94 Å, +5.8; half at 4.20 Å and all at 5.94 Å, +7.5. With each relaxed and with the full k-points, this state lies 7.6 meV per V below parallel spins. The list leaves out the state without moments, which lies at +40.", "Band gap (AM05): none, so it is a metal. The density of states at the Fermi level, averaged over about 0.1 eV, is 0.63 per eV per atom."]}, "run_times": {"this_calculation": ["The learned potential PET-OMat, first guess at the structure, which DFT may not use (4 atoms): 8 s on 4 vCPUs (Intel Xeon).", "VASP, AM05 single point, 8 runs: from 11 s (4 atoms, 432 k-points, light settings) to 3.5 min (8 atoms, 1,372 k-points, spin-polarised) on 16 vCPUs, summing to 9.5 min.", "VASP, AM05 single point (16 atoms, 128 k-points, spin-polarised, light settings): 1.9 min on 32 vCPUs (Intel Xeon).", "The learned potential PET-OMat, finite-difference Hessian to precondition DFT's relaxation, 3 runs: from 7 s (4 atoms) to 9 s (8 atoms) on 4 vCPUs (AMD EPYC), summing to 24 s.", "VASP, AM05 relaxation, 4 runs (spin-polarised): from 1.8 min (4 atoms, 7×7×7 k-mesh, 3 steps) to 16 min (8 atoms, 1,372 k-points, 4 steps) on 16 vCPUs, summing to 22 min.", "VASP, AM05 single point with band energies (8 atoms, 1,372 k-points, bands at 123 k-points, spin-polarised): 6.6 min on 16 vCPUs (Intel Xeon).", "Together these used 11 vCPU-hours."]}}